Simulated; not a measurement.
{"formula": "Ba8Pt3As", "space_group": "R-3m", "property": "one free layer's structure and bands, and the energy to peel it off the crystal", "method": {"name": "r²SCAN+rVV10", "program": "dft", "known_error": "Layers with moments or a Hubbard U are all but untested against measurement, and in our tests of r²SCAN+rVV10 on others its exfoliation energies lay within the wide scatter of measurements for three crystals and 35% under the one measurement for a fourth, and of gapless layers only graphene has been compared, whose work function it put 0.3 eV too low."}, "notes": ["The layer's values leave out spin–orbit coupling.", "r²SCAN can give a metal moments that the real one lacks, so the layer's may be false, and so may the bands that it has with them.", "The layer was relaxed with about 14 Å of vacuum between its images, keeping its symmetry, and wasn't tested for distortions or unstable vibrations. Its cell is converged to about 0.3% by its stress, with any steps made between relaxations in fixed cells.", "The space group and the ground state are the bulk crystal's, as are the sizes of the errors in the later notes, though their warnings about the method hold for the layer too."], "caution": "Some of these results are doubtful; see the notes after them.", "structure": {"free_layer": {"layer_group_in_its_standard_setting": "p-3m1", "cell": {"a": 9.318, "b": 9.318, "gamma": 120.0}, "columns": ["element", "x", "y", "height_Å", "moment_within_its_sphere_μB"], "atoms": [["Ba", 0.6667, 0.3333, -1.665, 0.05], ["Ba", 0.1708, 0.3417, -1.617, 0.04], ["Ba", 0.1708, 0.8292, -1.617, 0.04], ["Ba", 0.6583, 0.8292, -1.617, 0.04], ["Ba", 0.3417, 0.1708, 1.617, 0.04], ["Ba", 0.8292, 0.1708, 1.617, 0.04], ["Ba", 0.8292, 0.6583, 1.617, 0.04], ["Ba", 0.3333, 0.6667, 1.665, 0.05], ["Pt", 0.0, 0.5, 0.0, 0.01], ["Pt", 0.5, 0.0, 0.0, 0.01], ["Pt", 0.5, 0.5, 0.0, 0.01], ["As", 0.0, 0.0, 0.0, 0.1]], "relaxed_in": "r²SCAN+rVV10"}, "bulk_crystal": {"cell": {"a": 9.259, "c": 22.498}, "sites": [["Ba", "6c", 0, 0, 0.2428], ["Ba", "18h", 0.1633, 0.8367, 0.093], ["Pt", "9d", 0.5, 0, 0.5], ["As", "3b", 0, 0, 0.5]], "relaxed_in": "r²SCAN+rVV10", "starting_structure": "a calculated one from the Alexandria database"}}, "values": {"exfoliation_energy_meV_per_Å2": 33.1, "exfoliation_energy_meV_per_atom": 205, "layer_band_gap_eV": 0.0, "layer_states_at_fermi_level_per_eV_per_atom": 0.9, "layer_work_function_eV": 2.61, "layer_magnetic_order": "ferromagnetic", "layer_net_moment_μB_per_formula_unit": 2.66, "layer_thickness_between_outermost_nuclei_Å": 3.33, "layer_strain_when_freed_percent": 0.6, "layer_spacing_in_the_crystal_Å": 7.5, "shortest_contact_between_layers_Å": 4.93}, "ground_state": {"method": "r²SCAN+rVV10", "program": "dft", "energy_above_hull_meV_per_atom": 58, "magnetic_order": "none"}, "notes_on_the_results": {"notes": ["Those differ slightly, which adds to the error of any difference between the runs, and can by itself fail a check.", "Unlike the crystal, the free layer has moments, from a start with parallel spins, which alone was tried.", "The shortest contact between the crystal's layers is Ba–Ba, which may be partly a chemical bond, unlike those in the van der Waals crystals of our tests."]}, "run_times": {"this_property": ["r²SCAN+rVV10 single point, 8 runs (12 atoms, 324 k-points): 13 to 63 s each on 16 vCPUs, summing to 3.7 min.", "r²SCAN+rVV10 single point (12 atoms, 36 k-points, cell with vacuum): 2.6 min on 4 vCPUs (Intel Xeon).", "r²SCAN+rVV10 single point, 3 runs (12 atoms, 36 k-points, spin-polarised, cell with vacuum): 2.0 to 3.1 min each on 16 vCPUs (AMD EPYC), summing to 8.2 min.", "r²SCAN+rVV10 relaxation in a fixed cell, 5 runs (12 atoms, 36 k-points, spin-polarised, cell with vacuum): from 1.7 min (4 steps) to 5.8 min (5 steps) on 16 vCPUs (AMD EPYC), summing to 20 min.", "r²SCAN+rVV10 single point with band energies (12 atoms, 36 k-points, bands at 46 k-points, spin-polarised, cell with vacuum): 4.0 min on 16 vCPUs (AMD EPYC).", "Together these used 9.9 vCPU-hours."]}}